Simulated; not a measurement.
{"formula": "FeCo4Al", "space_group": "C2/m", "property": "magnetic ground state among collinear orders", "method": {"name": "r²SCAN", "program": "dft", "known_error": "On metals of V to Ni other than oxides and halides in our tests, it told rightly whether a magnet has a net moment or is an antiferromagnet in 82 of 96, made strong magnets' net moments 14% too large on average, and gave moments to 13 of 22 that have no magnetic order. Its competing phases and elements may have used one too. Put on one zero, their energies agreed within 0.13 meV per atom in nine of ten, but about one magnetic run in fifty ended in another state."}, "notes": ["The moments are spins alone, and a site's is that within a sphere whose radius is about 0.4 of its atom's shortest bond.", "A label such as Co1 counts that element's sites, in the structure's order.", "Moments that are too large can reverse the polarisation's sign, as they do in iron.", "r²SCAN puts the magnetic metals Cr, Fe and Co too low in energy beside many of their compounds, so one that has been made can seem unstable, most of all where that element is among its competing phases.", "In our tests r²SCAN made most magnetic metals' net moments too large, a few by over half. A weak moment can be several times too large, and even a large one may not be real."], "caution": "Some of these results are doubtful; see the notes after them.", "structure": {"cell": {"a": 8.949, "b": 2.862, "c": 5.634, "beta": 108.23}, "sites": [["Fe", "2a", 0, 0, 0], ["Co", "4i", 0.3307, 0, 0.1587], ["Co", "4i", 0.3286, 0, 0.6692], ["Al", "2c", 0, 0, 0.5]], "relaxed_in": "r²SCAN", "starting_structure": "a calculated one from the Alexandria database"}, "values": {"magnetic_order": "ferromagnetic", "kind_of_order_is_decided_in_this_method": true, "net_moment_μB_per_formula_unit": 9.66, "magnetisation_T": 1.64, "site_moments_μB": {"Fe": 2.99, "Co1": 1.87, "Co2": 1.81, "Al": -0.08}, "spin_polarisation_at_fermi_level_percent": -60, "list_of_orders": [{"order": "parallel spins", "energy_meV_per_magnetic_atom": 0}, {"order": "spins opposed in none of the Co1–Co1 pairs at 2.39 Å, none of the Co1–Co2 pairs at 2.43 Å, all of the Co2–Co2 pairs at 2.45 Å and none of the Co1–Fe pairs at 2.45 Å", "energy_meV_per_magnetic_atom": 63}, {"order": "spins opposed in all of the Co1–Co1 pairs at 2.39 Å, all of the Co1–Co2 pairs at 2.43 Å, none of the Co2–Co2 pairs at 2.45 Å and none of the Co1–Fe pairs at 2.45 Å", "energy_meV_per_magnetic_atom": 198}, {"order": "Co opposed to Fe (spins opposed in none of the Co1–Co1 pairs at 2.39 Å, none of the Co1–Co2 pairs at 2.43 Å, none of the Co2–Co2 pairs at 2.45 Å and all of the Co1–Fe pairs at 2.45 Å)", "energy_meV_per_magnetic_atom": 324}]}, "ground_state": {"method": "r²SCAN", "program": "dft", "energy_above_hull_meV_per_atom": 58}, "notes_on_the_results": {"notes": ["By their coarse meshes of k-points, the list's energies can be several meV off.", "The polarisation is averaged over about 0.1 eV, and is negative since it favours the minority spin.", "This is the lowest state found from 26 collinear starts. The list's distances and energies, per Fe or Co atom, are from rougher runs with fewer k-points, on the structure relaxed from parallel spins. With the two compared states relaxed and with the full k-points, the best other state lies 59 meV per Fe or Co atom higher. The list leaves out further states, from +241 up."]}}